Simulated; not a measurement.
{"formula": "Sr3Mg4", "space_group": "I4/mmm", "property": "orbital make-up of the electronic states", "method": {"name": "r²SCAN, with Löwdin's projections of the states", "program": "our DFT code", "known_error": "In our tests on 61 crystals, our DFT code and VASP agreed within 0.05 eV on a centre and 1 point on a share nine times in ten, but another choice of orbitals often changes a share by 10 to 60% of itself, and typically moves a centre by 0.1 eV, or by 0.3 for an early metal's d and 0.7 for a metal's p."}, "notes": ["Our DFT code projects the states on free atoms' orbitals, made orthogonal by Löwdin's method, and our own script averages over energy, so counts and shares are approximate.", "Densities of states are of both spins, and are converged to about 5%, except beside narrow peaks and in dips. Those at the Fermi level are averaged over about 0.1 eV, so beside a steep edge they take in its tail.", "The empty d shell of Sr is projected on for the shares, and not for the counts.", "The d shell of Sr is wide enough to take in part of the neighbours' states, so its weight at the Fermi level can be too high."], "caution": "Some of these results are doubtful; see the notes after them.", "structure": {"cell": {"a": 3.927, "c": 31.933}, "sites": [["Sr", "2a", 0, 0, 0], ["Sr", "4e", 0, 0, 0.3041], ["Mg", "4e", 0, 0, 0.1211], ["Mg", "4e", 0, 0, 0.4249]], "relaxed_in": "r²SCAN", "starting_structure": "a calculated one from the Alexandria database"}, "values": {"states_at_the_fermi_level_per_eV_per_atom": 0.72, "mean_states_per_eV_per_atom_in_ranges_from_the_fermi_level": {"−1.5 to 0 eV": 0.59, "−0.3 to 0 eV": 0.6, "0 to 0.3 eV": 0.82, "0 to 1.5 eV": 0.8}, "shares_at_the_fermi_level_percent": {"Sr 4d": 55, "the rest": 45}, "states_at_the_fermi_level_per_eV_per_atom_of_its_element": {"Sr 4d": 0.92}}, "ground_state": {"method": "r²SCAN", "program": "our DFT code", "energy_above_hull_meV_per_atom": 90, "magnetic_order": "none"}, "notes_on_the_results": {"notes": ["This analysis names no shell of its elements.", "Within 1.5 eV of the Fermi level the density of states, per eV and atom and averaged over about 0.1 eV, is highest (1.18) at the upper end of that range. Within 1.5 eV of the Fermi level it is lowest (0.47) at −1.05 eV.", "The rest of the states lies in shells that aren't named, such as most elements' outer s, or in no orbital, as between the atoms. At the Fermi level it is so large that the named shells are a poor description. Most metals' empty p shells aren't projected on, so their neighbours' counts and shares take in part of that weight."]}, "run_times": {"this_property": ["Our DFT code, r²SCAN single point with density of states (7 atoms, 9×9×9 k-mesh, 17×17×17 k-mesh for the density of states): 26 s on 16 vCPUs (AMD EPYC)."]}}